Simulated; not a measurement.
{"material": "amorphous C₈₇N₇Si₆ at 2.672 g/cm³", "family": "covalent amorphous films", "design": {"base": "C", "second": "N", "second_percent": 7, "third": "Si", "third_percent": 6, "fourth": null, "fourth_percent": 0, "packing": 79}, "nominal_atomic_percent": {"C": 87.0, "N": 7.0, "Si": 6.0}, "method": "One cell of this glass, which learned potentials quenched from the melt and DFT then relaxed. One cell's values scatter about the glass's. Springs hindered gas molecules from forming while it was hot, and where there is Si they also hinder any O from bonding to C or H. The density is an input. So fast a quench leaves far more dangling bonds than a real film has, and the composition may really crystallise or unmix. VASP then calculated the cells in r²SCAN+rVV10 at one k-point, without spin. A cell counts as relaxed if no force is over 0.15 eV/Å. A learned potential proposes how the ions follow a strain or a field, and directions in which it slides are pinned. That can leave one cell's modulus a fifth too high. The moduli are Voigt's averages, an upper bound. Neighbours are counted within 0.4 Å of the sum of their covalent radii but not across four-membered rings, and their means are over the atoms other than hydrogen. The mean bond length averages each kind of bond's median, and leaves out bonds to hydrogen. The formation energy is from the elements' crystals and molecules, whose runs had their own cutoff and k-meshes, with no correction. The electrons' responses are plain r²SCAN's. The spectrum is of independent electrons on a finer mesh, with the empty bands raised by HSE06's shift. The index is at 633 nm, from ε∞ in a finite field, with that spectrum's dispersion. A defect's absorption can pull a cell's index below √ε∞.", "check_against_measurements": {"summary": "Against measurements on deposited films, at their measured densities, this method's mean error, and its root-mean-square error in a change, were: Young's modulus 15% high and 31% (9 cases, and 4 with no value); index 31% high and 76% (10 cases, and 7 with no value); dielectric constant κ 4% low and 23% (13 cases, and 1 with no value). Over amorphous materials of all sorts, they were 1% high and 2% for 50 bond lengths, and 1% high and 13% for 53 coordination numbers. The index did no better than predicting no change. No formation energy or thermal conductivity was compared.", "properties": {"Young's modulus": {"bar": "missed, with an error in a change of 31%, against a bar of 22% and 143% for predicting no change", "least_change_taken_as_resolved": "37%"}, "dielectric constant κ": {"bar": "missed, with an error in a change of 23%, against a bar of 15% and 40% for predicting no change", "least_change_taken_as_resolved": "27%"}, "mean bond length": {"bar": "missed, with an error in a change of 2.7% among films, against a bar of 2% and 22% for predicting no change", "least_change_taken_as_resolved": "4%"}, "mean coordination number": {"bar": "missed, with an error in a change of 13% (15% among films), against a bar of 10% and 69% for predicting no change", "least_change_taken_as_resolved": "17%"}}, "failed": {"refractive index": "an error in a change of 76%, against a bar of 3.5% and 18% for predicting no change"}}, "atoms_in_the_cell": {"C": 90, "N": 8, "Si": 6}, "density_g_per_cm3": 2.672, "youngs_modulus_gpa": 348.347, "mean_coordination": 3.288, "mean_bond_length_angstrom": 1.505, "formation_energy_ev_per_atom": 0.532, "pressure_gpa": 5.892, "bulk_modulus_gpa": 229.952, "shear_modulus_gpa": 139.616, "hse06_gap_between_levels_at_gamma_ev": 0.31, "failures": ["It gave no response to a field. Its gap in r²SCAN is under 0.25 eV, which is too narrow for a finite field."], "structure_from_the_learned_potential": {"cubic_cell_side_angstrom": 9.458, "positions_angstrom": {"C": [[8.384, 8.206, 0.116], [5.1, 6.908, 1.572], [7.751, 1.471, 1.352], [1.995, 2.184, 4.91], [5.419, 2.002, 1.754], [1.337, 7.506, 3.99], [8.165, 2.856, 1.795], [4.197, 8.389, 8.727], [2.113, 3.236, 8.909], [3.574, 8.058, 3.194], [4.444, 1.736, 4.757], [6.38, 1.406, 0.685], [3.818, 6.268, 5.877], [9.115, 1.44, 7.428], [5.144, 9.18, 1.806], [1.583, 7.521, 6.438], [5.582, 8.568, 8.905], [6.66, 4.233, 5.094], [6.573, 8.385, 7.922], [1.48, 8.533, 5.268], [4.818, 0.892, 2.385], [8.161, 5.913, 6.306], [8.772, 0.268, 4.165], [3.131, 1.517, 5.531], [3.622, 8.959, 7.529], [6.799, 1.0, 5.449], [5.736, 4.843, 7.143], [7.033, 4.858, 6.39], [0.773, 3.805, 3.371], [7.939, 8.424, 8.334], [6.654, 7.742, 6.662], [3.818, 8.657, 6.238], [0.01, 7.323, 0.283], [7.436, 8.578, 1.215], [1.601, 5.593, 8.573], [0.76, 6.783, 8.651], [3.658, 3.881, 2.144], [2.404, 0.836, 9.198], [4.708, 3.096, 4.068], [0.337, 3.227, 1.951], [2.987, 3.176, 7.723], [4.263, 0.821, 3.639], [7.461, 0.563, 4.251], [0.51, 4.482, 1.01], [4.561, 8.004, 2.222], [0.553, 5.681, 1.896], [0.703, 8.134, 2.574], [0.841, 1.647, 5.502], [7.695, 3.815, 4.07], [2.915, 9.339, 5.279], [1.166, 5.314, 3.17], [0.953, 0.788, 2.073], [2.534, 6.464, 6.493], [8.869, 8.25, 7.227], [5.268, 4.111, 5.021], [6.508, 7.038, 4.45], [3.418, 5.222, 1.921], [5.87, 7.436, 5.574], [4.472, 4.853, 6.21], [7.709, 1.912, 7.625], [0.302, 6.98, 1.643], [2.548, 5.846, 2.836], [3.031, 0.734, 7.957], [1.1, 2.038, 1.438], [1.604, 9.093, 1.708], [2.454, 5.482, 7.463], [8.928, 0.169, 6.616], [9.282, 0.04, 2.792], [2.63, 7.073, 3.398], [5.493, 1.424, 5.773], [1.849, 2.055, 0.243], [0.342, 2.345, 6.563], [7.637, 0.928, 6.547], [3.528, 9.205, 3.96], [4.931, 3.393, 1.618], [0.686, 7.571, 7.479], [0.331, 0.227, 5.373], [2.065, 3.156, 3.967], [4.461, 7.431, 5.763], [8.11, 0.265, 1.885], [3.288, 4.37, 7.121], [7.979, 7.239, 6.539], [5.796, 3.008, 2.842], [1.504, 4.435, 9.35], [7.224, 3.279, 2.923], [2.407, 9.094, 0.538], [6.102, 9.26, 0.695], [3.356, 3.403, 3.412], [5.705, 4.052, 8.326], [3.484, 1.859, 7.111]], "N": [[0.191, 3.702, 6.761], [5.047, 1.744, 7.023], [7.102, 5.446, 0.842], [9.07, 3.937, 4.303], [7.002, 6.669, 3.447], [0.722, 6.154, 4.286], [3.327, 8.187, 0.262], [4.465, 5.795, 1.22]], "Si": [[5.588, 4.666, 0.508], [6.1, 2.225, 8.409], [0.093, 5.061, 5.522], [6.897, 6.873, 1.729], [8.235, 4.241, 0.4], [8.091, 3.8, 7.576]]}}, "structure_relaxed_by_dft": {"cubic_cell_side_angstrom": 9.458, "positions_angstrom": {"C": [[8.389, 8.211, 0.103], [5.082, 6.934, 1.497], [7.749, 1.48, 1.358], [2.02, 2.189, 4.921], [5.43, 1.997, 1.752], [1.327, 7.515, 3.975], [8.178, 2.868, 1.791], [4.178, 8.348, 8.723], [2.13, 3.228, 8.925], [3.594, 8.053, 3.201], [4.458, 1.743, 4.759], [6.383, 1.395, 0.7], [3.819, 6.262, 5.874], [9.075, 1.451, 7.369], [5.173, 9.173, 1.825], [1.566, 7.51, 6.421], [5.569, 8.528, 8.925], [6.665, 4.222, 5.086], [6.547, 8.379, 7.91], [1.471, 8.53, 5.259], [4.838, 0.886, 2.395], [8.125, 5.941, 6.277], [8.774, 0.3, 4.175], [3.154, 1.5, 5.538], [3.612, 8.932, 7.541], [6.813, 1.07, 5.451], [5.714, 4.837, 7.119], [7.032, 4.874, 6.373], [0.772, 3.814, 3.383], [7.92, 8.387, 8.328], [6.638, 7.801, 6.629], [3.784, 8.634, 6.245], [0.027, 7.338, 0.284], [7.455, 8.594, 1.201], [1.595, 5.583, 8.574], [0.766, 6.773, 8.653], [3.678, 3.88, 2.134], [2.441, 0.83, 9.241], [4.71, 3.097, 4.068], [0.343, 3.228, 1.964], [2.99, 3.157, 7.724], [4.294, 0.814, 3.652], [7.475, 0.628, 4.281], [0.517, 4.482, 1.02], [4.57, 8.003, 2.221], [0.54, 5.685, 1.898], [0.694, 8.133, 2.583], [0.861, 1.652, 5.497], [7.704, 3.806, 4.076], [2.931, 9.343, 5.279], [1.143, 5.319, 3.171], [0.986, 0.793, 2.112], [2.528, 6.458, 6.486], [8.863, 8.234, 7.222], [5.277, 4.113, 5.019], [6.451, 7.049, 4.414], [3.435, 5.212, 1.934], [5.852, 7.505, 5.531], [4.46, 4.854, 6.197], [7.719, 1.88, 7.702], [0.268, 6.986, 1.652], [2.546, 5.837, 2.864], [3.042, 0.718, 7.979], [1.128, 2.038, 1.475], [1.602, 9.078, 1.729], [2.437, 5.462, 7.45], [8.953, 0.151, 6.624], [9.291, 0.06, 2.802], [2.633, 7.066, 3.401], [5.507, 1.439, 5.772], [1.883, 2.048, 0.272], [0.325, 2.38, 6.533], [7.666, 0.943, 6.551], [3.555, 9.2, 3.969], [4.949, 3.384, 1.607], [0.68, 7.555, 7.472], [0.358, 0.229, 5.388], [2.078, 3.179, 3.984], [4.449, 7.436, 5.763], [8.13, 0.278, 1.874], [3.271, 4.35, 7.097], [7.961, 7.269, 6.486], [5.802, 3.009, 2.836], [1.518, 4.43, 9.362], [7.242, 3.273, 2.92], [2.41, 9.062, 0.563], [6.114, 9.244, 0.698], [3.36, 3.41, 3.413], [5.756, 4.045, 8.312], [3.489, 1.839, 7.117]], "N": [[0.158, 3.716, 6.762], [5.046, 1.74, 7.019], [7.11, 5.453, 0.843], [9.077, 3.934, 4.322], [6.955, 6.591, 3.438], [0.689, 6.173, 4.274], [3.292, 8.123, 0.252], [4.445, 5.799, 1.199]], "Si": [[5.592, 4.671, 0.49], [6.067, 2.204, 8.414], [0.096, 5.091, 5.543], [6.905, 6.88, 1.73], [8.246, 4.262, 0.398], [8.049, 3.817, 7.622]]}}, "run_times": ["melt and quenches on learned NEPs in LAMMPS, and an anneal on PET-MAD-S 1.6, 6 runs (97 to 104 atoms): 3,740 to 4,278 s each on 4 vCPUs (Intel Xeon).", "r²SCAN+rVV10 relaxation in VASP, 4 runs (97 to 104 atoms): 305 to 844 s each on 16 vCPUs (AMD EPYC, Intel Xeon).", "a step, with no result, 3 runs: 29 to 2,908 s each on 16 vCPUs (AMD EPYC, Intel Xeon).", "r²SCAN+rVV10 elastic constants in VASP, 4 runs (97 to 104 atoms): 384 to 1,348 s each on 16 vCPUs (AMD EPYC, Intel Xeon).", "HSE06 levels in VASP, 3 runs (97 to 104 atoms): 57 to 370 s each on 16 vCPUs (AMD EPYC, Intel Xeon).", "r²SCAN optical spectrum in VASP, 3 runs (97 to 104 atoms): 265 to 391 s each on 16 vCPUs (AMD EPYC)."]}